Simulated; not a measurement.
{"step": "Zr(N(CH3)2)3(Cp)* → Zr(CH3NCH2)(N(CH3)2)2(Cp)* + H*", "abbreviations": {"Cp": "cyclopentadienyl, C5H5"}, "face": "D0₂₃-ZrAl₃(110)", "about": "Part of a network of reactions for the thermal atomic layer deposition of ZrAl3 on itself. The slab was cut from the crystal at rev-vdW-DF2's lattice (a = 4.007, c = 17.296 Å), and is 8.6 Å thick, with its lowest 57% of atoms held and Al outermost. In rev-vdW-DF2 it had the lowest surface energy of 26 endings of 5 low-index faces that aren't polar, each in its smallest cell, at chemical potentials midway between those of the film's equilibria with its two neighbouring solids. In rev-vdW-DF2's tests of this slab with Cl, CO and an adatom, a finer k-mesh than the energies' moved an energy of adsorption by up to 0.03 eV (1.9%), a wider cell (where the site was the same) by 0.01 eV (0.7%), and more held layers by 0.05 eV (3.6%), where the percentages are of those energies' mean size. The film is taken to be this form of the crystal, though it may grow in another, or be amorphous.", "method": "Plane-wave PAW DFT in our DFT code. rev-vdW-DF2 made the structures and vibrations, from starts that learned potentials proposed, and r²SCAN+rVV10, optB88-vdW and RPBE are single points on those structures. optB88-vdW is close kin to rev-vdW-DF2, so their agreement shows little, and RPBE has no dispersion, so it binds large fragments too weakly. A star marks what is adsorbed. Each fragment is alone in its cell on a clean face, where a film that grows is crowded and rough. Energies are electronic, with no zero-point energy unless they say so. The slab is Al110Zr30, with its lowest 80 atoms held, in a cell of 2.45 nm² by 27.5 Å, with a dipole correction. Its k-mesh is 2×2 shifted for structures and 2×2 shifted for energies, which are extrapolated from a Gaussian smearing of 0.2 eV. Each energy had a search for lower electronic states. rev-vdW-DF2's also tested for a magnet, and the other methods have spin only where it found one. Wavenumbers are with the slab held still, so by the reduced mass the stretch of a bond to one of its atoms is too low, by up to about half where that atom is much the lighter. Reactants and products are each at their lowest found, and apart, from runs that aren't among those timed here. For a metal complex that any cycle doses, a whole silane, H2, O2, O3 and N2O, that is only among the forms in which it lands from the gas. Free molecules and solids were relaxed in rev-vdW-DF2 too, in cells and meshes of their own, and each method has one cutoff for them and the slab. Atoms count as bonded within 1.22 times the sum of their covalent radii plus 0.1 Å, and hollows of different stacking aren't told apart.", "search": "The learned potential PET-MAD began 18 scans and 40 guesses with the bonds half made, and refined the lowest, which it also tried at 24 other places. Another learned potential climbed from 32 copies of the lowest tops. DFT tried 4 of the lowest paths, and a lower one may exist. Moves between sites and conformers are taken to be faster than the step. One calculator jumped between all these structures, which is the likely cause of any warning on its trajectory's energy.", "known_errors": ["Against 15 barriers of small molecules on Ru, Rh, Ir and NiAl, derived from measurements (three are those of functionals that match molecular beams, one of them RPBE), the mean absolute error was 0.41 eV (46% of the mean size) in rev-vdW-DF2, 0.50 (55%) in r²SCAN+rVV10, 0.35 (39%) in optB88-vdW and 0.16 (18%) in RPBE. On average rev-vdW-DF2 put the 7 from the gas 0.56 eV (77%) too low, the 5 splittings on the surface 0.29 eV (31%) too low and the 3 recombinations 0.28 eV (22%) too high. In rev-vdW-DF2, 29 differences between them of over 0.2 eV (0.87 on average) were 58% off, and 86% had the right sign. So rev-vdW-DF2 missed our pass mark (0.2 eV and 25%, with differences under 50% off and 85% right in sign). RPBE met it. Trends between faces are barely tested. No measured case had a halogen, a precursor or a large ligand, or was on Mo or a silicide.", "In all 26 whole reactions that were checked against tabulated enthalpies (of metal halides, carbonyls and RuO₄), all four methods put the way from the gaseous precursor to the film too far uphill, by a mean 1.6 to 1.9 eV a molecule (47% to 57% of the mean size). Their spread doesn't show this error, and how it's shared among the steps is unknown.", "A random 162 steps were searched again on PET-MAD alone, about three times as hard and from another seed. In rev-vdW-DF2 its top was over 0.1 eV lower (about 14% of a typical barrier) in 24, and that much higher in 11. Only 10 of the lower ones were converged saddles that lead to the products, and those were at most 0.5 eV lower.", "As a test of the program alone, VASP made r²SCAN+rVV10 single points on the same structures for 1099 steps of smaller fragments without spin. Its barriers differed from our DFT code's by a mean 0.004 eV (0.6% of their mean size), and by at most 0.03."], "outcome": "The top is a saddle that was converged on DFT's forces, with a negative curvature along its mode. DFT relaxations from its two sides gave the structures before and after it. Those could stop at 0.05 eV/Å, so either may be a shelf and no true minimum.", "top_above_the_reactants_eV": {"rev-vdW-DF2": 0.68, "r²SCAN+rVV10": 0.76, "optB88-vdW": 0.73, "RPBE": 1.06, "range": "0.38 eV, 47% of their mean size (0.08 eV without RPBE)"}, "top_above_the_free_molecule_eV": {"rev-vdW-DF2": -0.96, "r²SCAN+rVV10": -1.07, "optB88-vdW": -1.01, "RPBE": 1.5, "range": "2.57 eV, 226% of their mean size (0.11 eV without RPBE)", "signs": "differ, but only by RPBE's"}, "reaction_energy_eV": {"rev-vdW-DF2": -0.61, "r²SCAN+rVV10": -0.64, "optB88-vdW": -0.6, "RPBE": -0.22, "range": "0.42 eV, 81% of their mean size (0.04 eV without RPBE)", "signs": "agree"}, "rates": {"about": "By transition-state theory, at kT/h over the highest in free energy of the top and the two sides, with no tunnelling, diffusion or count of equivalent paths. Where two fragments meet, a constant is per site, and is to be multiplied by both coverages. The adsorbate's atoms vibrate harmonically on a rigid slab, with imaginary modes and those under 50 cm⁻¹ raised to that, which understates the entropy of what is loosely bound.", "°C": [200, 300, 400], "forward": {"rev-vdW-DF2_zero_point_change_to_the_top_eV": -0.15, "rev-vdW-DF2_prefactor_over_the_top_at_300_°C_per_s": "3.4e+11", "log10_rate_constant_per_s": {"rev-vdW-DF2": [5.8, 6.8, 7.6], "r²SCAN+rVV10": [4.9, 6.1, 6.9], "optB88-vdW": [5.3, 6.4, 7.2], "RPBE": [1.8, 3.5, 4.7], "range": [4.0, 3.3, 2.9], "range_without_RPBE": [0.9, 0.7, 0.7]}}, "backward": {"rev-vdW-DF2_zero_point_change_to_the_top_eV": -0.02, "rev-vdW-DF2_prefactor_over_the_top_at_300_°C_per_s": "9.6e+12", "log10_rate_constant_per_s": {"rev-vdW-DF2": [-0.5, 1.9, 3.6], "r²SCAN+rVV10": [-1.7, 0.9, 2.7], "optB88-vdW": [-0.9, 1.6, 3.3], "RPBE": [-0.5, 1.9, 3.6], "range": [1.2, 1.0, 0.9], "range_without_RPBE": [1.2, 1.0, 0.9]}}, "from_the_gas": {"about": "Of an ideal gas that is trapped at every collision, and then either leaves or takes this step, on 15 sites a nm².", "collisions_per_site_and_s_at_10_Pa": [4800.0, 4300.0, 4000.0], "log10_chance_per_collision": {"rev-vdW-DF2": [-0.1, -1.0, -2.2], "r²SCAN+rVV10": [0.0, -0.3, -1.4], "optB88-vdW": [0.0, -0.6, -1.8], "RPBE": [-25.3, -22.6, -20.6], "range": [25.3, 22.3, 19.2], "range_without_RPBE": [0.1, 0.7, 0.8]}}}, "in_rev-vdW-DF2": {"apart": {"Zr(N(CH3)2)3(Cp)*": "Zr to 2 Al; N to 1 Al (×2)", "Zr(CH3NCH2)(N(CH3)2)2(Cp)*": "Zr to 2 Al; C to 1 Al; N to 1 Al (×3)", "H*": "H to 2 Al"}, "along_the_path": {"before": {"eV_against_the_top_on_the_structures_mesh": -0.62, "parting_C11–H14_Å": 1.12, "bonded": "Zr to 2 Al; N to 1 Al (×3)"}, "top": {"eV_against_the_top_on_the_structures_mesh": 0.0, "parting_C11–H14_Å": 1.54, "bonded": "Zr to 2 Al; N to 1 Al (×3); H to 1 Al"}, "after": {"eV_against_the_top_on_the_structures_mesh": -0.67, "parting_C11–H14_Å": 2.62, "bonded": "Zr to 1 Al; N to 1 Al (×3); H to 1 Al"}}, "at_the_top": {"bonds_to_the_slab_Å": {"Zr1–Al(s)": [3.32, 3.51], "N6–Al(s)": [2.03], "H14–Al(s)": [1.74], "N15–Al(s)": [2.0], "N24–Al(s)": [1.99]}, "own_bonds_Å": {"Zr1–N6": 2.45, "C2–N6": 1.49, "N6–C7": 1.48, "Zr1–C11": 2.39, "Zr1–N15": 2.24, "C11–N15": 1.43, "N15–C16": 1.47, "Zr1–N24": 2.46, "C20–N24": 1.48, "N24–C25": 1.47, "Zr1–C29": 2.55, "Zr1–C31": 2.54, "C29–C31": 1.41, "Zr1–C33": 2.54, "C31–C33": 1.42, "Zr1–C35": 2.58, "C33–C35": 1.41, "Zr1–C37": 2.56, "C29–C37": 1.42, "C35–C37": 1.41}, "bader_charge_e": -1.51, "bader_charges_e": {"Zr1": 1.9, "C2": 0.27, "N6": -1.33, "C7": 0.29, "C11": 0.07, "N15": -1.36, "C16": 0.32, "C20": 0.29, "N24": -1.33, "C25": 0.29, "C29": -0.14, "C31": -0.13, "C33": -0.18, "C35": -0.11, "C37": -0.15}, "work_function_eV": {"clean": 4.21, "with_it": 3.49}, "largest_move_of_a_slab_atom_Å": 0.31, "wavenumbers_cm-1": "989i 49 55 64 85 87 105 119 142 156 165 167 173 208 213 231 236 241 245 246 251 268 270 278 279 293 302 311 331 365 412 428 439 457 473 485 587 590 637 782 794 806 831 835 844 857 869 890 900 901 994 997 1005 1011 1014 1021 1050 1055 1067 1069 1072 1091 1092 1113 1113 1120 1136 1156 1175 1183 1206 1252 1362 1367 1372 1379 1383 1395 1399 1404 1410 1411 1418 1430 1432 1433 1433 1439 1440 1444 1448 1448 2756 2858 2875 2889 2901 2916 2931 2946 2948 2949 2958 2971 2981 2981 3021 3035 3122 3126 3144 3158 3185 3189", "structure_Å": "Zr1 0.00 0.00 2.61; C2 -1.59 -2.84 2.34; H3 -2.25 -3.55 1.80; H4 -0.55 -3.10 2.09; H5 -1.73 -3.03 3.41; N6 -1.89 -1.43 1.98; C7 -3.21 -1.11 2.59; H8 -3.98 -1.82 2.24; H9 -3.54 -0.10 2.30; H10 -3.18 -1.16 3.69; C11 -1.53 1.82 2.37; H12 -2.06 1.15 1.69; H13 -1.99 2.12 3.31; H14 -2.15 2.92 1.49; N15 -0.18 2.17 2.08; C16 0.21 3.43 2.74; H17 0.03 3.38 3.82; H18 1.26 3.65 2.55; H19 -0.40 4.25 2.32; C20 3.17 1.36 2.74; H21 3.15 1.33 3.84; H22 2.79 2.34 2.41; H23 4.23 1.30 2.43; N24 2.39 0.27 2.11; C25 3.06 -1.01 2.40; H26 3.08 -1.26 3.47; H27 2.56 -1.84 1.86; H28 4.12 -1.00 2.07; C29 -0.92 0.38 4.95; H30 -1.83 0.94 5.11; C31 -0.83 -1.02 4.79; H32 -1.66 -1.71 4.80; C33 0.54 -1.38 4.67; H34 0.94 -2.38 4.55; C35 1.30 -0.19 4.82; H36 2.38 -0.13 4.85; C37 0.41 0.90 4.97; H38 0.70 1.93 5.11; Al(s) 0.16 2.18 0.11; Al(s) 2.43 0.65 0.16; Al(s) -2.06 -1.38 -0.04; Al(s) -2.43 3.78 0.00"}}, "notes": ["Zr(N(CH3)2)3(Cp)* is taken as it lands from the gas, with no full bond from its Zr to the slab. A form with one may be much lower, and may be the one in which it lands on another face.", "Whatever has over nine atoms other than H is in a wider cell than the rest. Each energy is taken against its own cell's clean slab.", "In RPBE the reactant lies above the free molecule at this structure, so that method's rates here mean little."], "run_times": ["a search for a fragment's poses with the learned potential PET-MAD (178 atoms): 3,676 s on 16 vCPUs (Intel Xeon).", "a search for a step's saddles with the learned potential PET-MAD (178 atoms): 4,736 s on 16 vCPUs (Intel Xeon).", "rev-vdW-DF2 search for a saddle and its ends in our DFT code, with the learned potential PET-MAD choosing the steps, 2 runs (178 atoms): 924 to 1,915 s each on 16 vCPUs (AMD EPYC).", "rev-vdW-DF2 relaxation of a slab in our DFT code (140 atoms): 65 s on 16 vCPUs (AMD EPYC).", "rev-vdW-DF2 single point on a slab in our DFT code, with a search for lower electronic states, 3 runs (140 to 178 atoms): 54 to 376 s each on 16 vCPUs (AMD EPYC).", "r²SCAN+rVV10 single point on a slab in our DFT code, with a search for lower electronic states, 2 runs (140 to 178 atoms): 158 to 318 s each on 16 vCPUs (AMD EPYC, Intel Xeon).", "optB88-vdW single point on a slab in our DFT code, with a search for lower electronic states, 2 runs (140 to 178 atoms): 80 to 87 s each on 16 vCPUs (AMD EPYC, Intel Xeon).", "RPBE single point on a slab in our DFT code, with a search for lower electronic states, 2 runs (140 to 178 atoms): 33 to 84 s each on 16 vCPUs (AMD EPYC).", "searches for saddles and their ends with a learned potential, and not DFT (178 atoms): 30 s on one shared H100.", "rev-vdW-DF2 force constants of an adsorbate by finite differences in our DFT code, 7 runs (178 atoms): 923 to 1,811 s each on 16 vCPUs (AMD EPYC)."]}